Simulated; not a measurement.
{"formula": "Sr4Mg3F14", "space_group": "P-62m", "property": "band gap under pressure", "method": {"name": "r²SCAN, from cells of slightly less and more volume with the shape and atoms relaxed, at 0 K", "program": "dft", "known_error": "In our tests of r²SCAN on nine mostly stiff crystals without moments, the gap's dE/d ln V was on average 1.0 eV from the measured one and its dE/dP 7 meV per GPa, though a soft crystal's error per GPa can be many times that."}, "notes": ["The remaining notes are on the crystal's structure and ground state.", "The gap of a halide in r²SCAN is typically 25 to 35% too narrow, by our tests."], "structure": {"cell": {"a": 6.674, "c": 7.169}, "sites": [["Sr", "2c", "1/3", "2/3", 0], ["Sr", "2e", 0, 0, 0.2377], ["Mg", "3g", 0.4619, 0, 0.5], ["F", "2d", "1/3", "2/3", 0.5], ["F", "3f", 0.7345, 0, 0], ["F", "3g", 0.7571, 0, 0.5], ["F", "6i", 0.3928, 0, 0.2369]], "relaxed_in": "r²SCAN", "starting_structure": "a guess, made by putting other elements into another crystal's structure, and relaxing or resizing it with learned potentials"}, "values": {"gap_slope_with_pressure_meV_per_GPa": 69.9, "gap_slope_with_log_volume_eV": -5.55, "least_direct_gap_slope_with_log_volume_eV": -5.55, "hydrostatic_bulk_modulus_GPa": 79.4}, "ground_state": {"method": "r²SCAN", "program": "dft", "energy_above_hull_meV_per_atom": 25, "band_gap_eV": 7.92, "magnetic_order": "none"}, "notes_on_the_results": {"notes": ["With 2% less and more volume (steps of 0.02 in ln V), and the shape and atoms relaxed, the pressure changes by +1.66 and −1.51 GPa, which is a bulk modulus of 79.4 GPa. Each 1% of volume changes a by 0.36% and c by 0.28%.", "The r²SCAN gap changes by +111 meV when squeezed and by −111 meV when stretched, so dE/d ln V is −5.55 eV and dE/dP is 69.9 meV per GPa.", "The gap stays direct, so the least direct gap has nearly the same slope."]}, "run_times": {"this_property": ["r²SCAN relaxation in a fixed cell, 5 runs (21 atoms, 6×6×6 k-mesh): from 11 s (1 step) to 28 s (5 steps) on 16 vCPUs (AMD EPYC), summing to 90 s.", "r²SCAN single point with band energies, 3 runs (21 atoms, 4×4×4 k-mesh, bands at 30 k-points): 26 s each on 4 vCPUs (AMD EPYC), summing to 78 s.", "Together these used 29 vCPU-minutes."]}}